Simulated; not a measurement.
{"molecule": "MoOCl(NMe2)", "what": "How chloro(dimethylamido)oxomolybdenum ionises, takes up an electron and breaks into ions, in the gas", "formula": "C2H6ClMoNO", "ligands": {"NMe2": "dimethylamido"}, "about": "Each species is calculated as one molecule in vacuum, in its lowest form found. Molecules are chosen to fill series, and some have never been made.", "series": ["The ions of MoOClX, in the gas", "The ions of MoOₙCl(NMe2), in the gas", "Ions by the loss of O from MoOClX, in the gas", "Ions by the loss of Cl from MoOClX, in the gas", "Ions by the loss of Cl from MoOₙCl(NMe2), in the gas", "Ions by the loss of X from MoOClX, in the gas", "Ions by the loss of NMe2 from MoOₙCl(NMe2), in the gas"], "method": {"program": "PySCF 2.15.1, with density fitting. Our own code converges most of its orbitals, by direct minimisation, moves the atoms, and does some of its sums in a faster order.", "structures": "Relaxed in ωB97X-D3(BJ) and def2-TZVP (def2-SVP on C and H past 12 atoms), with core potentials beyond Kr, and with diffuse s and p functions for an anion. Differences of its forces gave the harmonic vibrations. Hirshfeld's charges and spins rest on spherical, spin-restricted Hartree–Fock atoms in their ground configurations, with fractional fillings.", "search": "A neutral's shapes, conformers and spins were searched with the learned potential OrbMol-v2, and then with DFT. Each ion was relaxed in its likely spins, first in def2-SVP, from the neutral's structure, from forms that the potential proposed and, with up to 8 atoms, from stretched and bent ones. NMe2⁺ also started with a hydrogen moved on to the radical's N, O or S. An ion is given in the lowest form that any start reached, even if its bonds changed. Other isomers weren't searched for, and may lie lower.", "energies": "Differences of single points on those structures, with all electrons and scalar relativity (X2C), in x2c-TZVPPall with diffuse s, p and d functions (on H, x2c-TZVPall with a diffuse s). Each electronic state is the lowest found in ωB97X-D3(BJ), and the other methods start from it. Open shells are unrestricted, and so is a singlet where that was found to lower it. The main method is ωB97M-V, whose VV10 term is added after convergence, and B2GP-PLYP is a double hybrid. Each species has the spin that is lowest in ωB97M-V, unless all three other functionals put another lower. PBE0, and r²SCAN more so, tend to spread a hole or an extra electron too widely, which makes such ions too stable. An anion counts only if it holds its electron, in ωB97M-V and at its own structure, since the energy of one that doesn't depends on the basis.", "CCSD(T)": "On BHandHLYP's determinant of the same state, in x2c-QZVPPall with diffuse s to f functions (on H, x2c-TZVPPall with diffuse s and p). The empty orbitals are cut to the natural ones with fillings over about 10⁻⁴, and MP2 adds the rest. The valence is correlated, with the outer core of groups 1 to 12 and the filled d shell of groups 13 and 14. It isn't extrapolated to a complete basis.", "shared_terms": "Every method's value includes the same spin–orbit shift, from two-component X2C with Boettger's screening, in a split-valence basis, with 30% exact and 70% non-collinear Slater exchange, whose spin part is scaled where a transition metal's spin would otherwise change. In tests that scaling itself lowered a state by up to 0.14 eV (2% of an ionisation energy), and which states had it isn't recorded. The shift can also miss much of a degenerate level's lowering, which matters most in small radicals of heavy metals. Adiabatic values and thresholds are for 0 K, with the same unscaled zero-point energies. Vertical ones have none. An affinity is positive where the anion lies below the neutral.", "neutrals_whose_search_was_refined_in_PBE0-D3(BJ)_in_dft": ["MoOCl", "NMe2"]}, "checks_against_measurements": ["On 24 measured vertical ionisation energies of transition metals' compounds (d⁰ and d¹⁰ halides and oxides, metallocenes and two carbonyls), ωB97M-V is off by a mean of 0.22 eV (2.3%), which passes the limit of 5% that was set beforehand, as do its trends. It had no case like this one, so this counts as unchecked.", "On 23 measured adiabatic ionisation energies of transition metals' compounds (small oxides, carbonyls, Cp compounds and three monofluorides), ωB97M-V is off by a mean of 0.22 eV (2.9%), which passes the limit of 5% that was set beforehand, as do its trends. It had no case like this one, so this counts as unchecked.", "On 36 measured adiabatic electron affinities of transition metals' compounds (mostly oxides and carbonyls, with only two halides), ωB97M-V is off by a mean of 0.20 eV (9.8%), which passes the limit of 12% that was set beforehand, as do its trends. It had no case like this one, so this counts as unchecked.", "On 14 measured vertical detachment energies (two thirds of them of metal halides' closed-shell anions), ωB97M-V is off by a mean of 0.13 eV (2.7%), but that is too few to judge. It gave no value for 1 more. Its mean signed error is -2.0%, and its largest is 0.22 eV. Its differences between related molecules are 17% off, and 5 of the 5 that are clearly not zero have the right sign. The other methods' mean errors are PBE0-D3(BJ) 11.1% on 14, r²SCAN-D4 15.0% on 14, B2GP-PLYP-D3(BJ) 5.4% on 14, CCSD(T) 1.2% on 14.", "On 16 measured thresholds of dissociative ionisation (of halomethanes, three hydrides and three carbonyls), ωB97M-V is off by a mean of 0.25 eV (2.1%), which passes the limit of 3% that was set beforehand, as do its trends. It had no case like this one, so this counts as unchecked.", "Vertical affinities and the other thresholds have no check of their own."], "check_of_the_search": "120 of these molecules, of up to 25 atoms, were drawn at random and calculated again from other starts, with twice the search. Of 63 main-group ones, 59 kept their ionisation energies and adiabatic affinity within 0.05 eV (about 0.5% of an ionisation energy), and in 1 a value changed by over 0.2 eV or only one search found the ion. Of 57 with a transition metal, 54 kept their ionisation energies and adiabatic affinity within 0.05 eV (about 0.5% of an ionisation energy), and in none a value changed by over 0.2 eV or only one search found the ion.", "check_in_a_second_code": "Psi4 1.11 repeated ωB97M-V's single points for 56 small molecules drawn at random, from its own first guess and with no search for the electronic state. Of 99 adiabatic ionisation energies and affinities, 88 agree within 0.02 eV (about 0.2% of an ionisation energy, or 1% of an affinity), and 9 differ by over 0.1 eV. In 8 of those Psi4's total energies are the higher, as they would be if it stopped in a higher state. The median difference is 0.3 meV. ", "doubts": ["Some of these results are doubtful; see the notes after them."], "ionisation": {"vertical_ionisation_energy": {"eV": {"ωB97M-V": 7.9, "PBE0-D3(BJ)": 7.76, "r²SCAN-D4": 7.52, "B2GP-PLYP-D3(BJ)": 7.96, "CCSD(T)": 7.72}, "agreement": "They agree on its sign, and span 0.44 eV (6% of ωB97M-V's).", "of_which_eV": {"spin–orbit": 0.0}}, "adiabatic_ionisation_energy": {"eV": {"ωB97M-V": 7.49, "PBE0-D3(BJ)": 7.37, "r²SCAN-D4": 7.18, "B2GP-PLYP-D3(BJ)": 7.42, "CCSD(T)": 7.27}, "agreement": "They agree on its sign, and span 0.31 eV (4% of ωB97M-V's).", "of_which_eV": {"zero-point": 0.02, "spin–orbit": 0.0}}, "the_ion's_relaxation_from_the_neutral's_structure_in_ωB97M-V_eV": -0.44, "the_orbital_that_is_emptied_in_ωB97M-V": {"percent_on": {"Mo 4d": 49, "N 2p": 25, "Cl 3p": 9, "O 2p": 6, "H 1s": 5}, "rms_radius_Å": 1.8, "without_that_electron_it_is_a": "doublet"}}, "attachment": {"vertical_electron_affinity": {"eV": {"ωB97M-V": 1.21, "PBE0-D3(BJ)": 1.03, "r²SCAN-D4": 0.99, "B2GP-PLYP-D3(BJ)": 1.1, "CCSD(T)": 1.19}, "agreement": "They agree on its sign, and span 0.22 eV (18% of ωB97M-V's).", "of_which_eV": {"spin–orbit": 0.0}}, "adiabatic_electron_affinity": {"eV": {"ωB97M-V": 1.45, "PBE0-D3(BJ)": 1.23, "r²SCAN-D4": 1.2, "B2GP-PLYP-D3(BJ)": 1.32, "CCSD(T)": 1.43}, "agreement": "They agree on its sign, and span 0.25 eV (17% of ωB97M-V's).", "of_which_eV": {"zero-point": 0.05, "spin–orbit": 0.01}}, "anion's_vertical_detachment_energy": {"eV": {"ωB97M-V": 1.59, "PBE0-D3(BJ)": 1.37, "r²SCAN-D4": 1.32, "B2GP-PLYP-D3(BJ)": 1.44, "CCSD(T)": 1.52}, "agreement": "They agree on its sign, and span 0.27 eV (17% of ωB97M-V's).", "of_which_eV": {"spin–orbit": 0.01}}, "the_ion's_relaxation_from_the_neutral's_structure_in_ωB97M-V_eV": -0.17, "the_extra_electron's_orbital_in_the_relaxed_anion_in_ωB97M-V": {"percent_on": {"Mo 4d": 70, "Mo 5s": 24}, "rms_radius_Å": 1.6, "without_that_electron_it_is_a": "triplet"}}, "breaking": {"a_threshold_is": "The least energy that an electron has to bring, for two parts at rest in their lowest forms. An ion can appear later than that, since no barrier or rate of breaking is calculated, and attachment happens only at the molecule's resonances, which aren't calculated either. A negative threshold means that the step gives out energy. To break a bond into neutrals or an ion pair, an electron usually has to excite the molecule first, which can take several eV more than the energy given. Only the breaks that are listed were calculated, and another, such as one within a ligand or the loss of H2 or HX, may need less.", "breaks": [{"parts": [{"species": "MoCl(NMe2)", "name": "chloro(dimethylamido)molybdenum", "spins": {"MoCl(NMe2)": "quintet", "MoCl(NMe2)⁺": "quartet", "MoCl(NMe2)⁻": "sextet"}, "in_ωB97M-V_eV": {"adiabatic ionisation energy": 6.9, "adiabatic electron affinity": 1.07}}, {"species": "O", "name": "oxygen atom", "spins": {"O": "triplet", "O⁺": "quartet", "O⁻": "doublet"}, "in_ωB97M-V_eV": {"adiabatic ionisation energy": 13.79, "adiabatic electron affinity": 1.47}}], "thresholds": [{"bond dissociation energy at 0 K": "MoOCl(NMe2) → MoCl(NMe2) + O", "eV": {"ωB97M-V": 6.44, "PBE0-D3(BJ)": 6.31, "r²SCAN-D4": 6.64, "B2GP-PLYP-D3(BJ)": 6.74, "CCSD(T)": 6.61}, "agreement": "They agree on its sign, and span 0.43 eV (7% of ωB97M-V's).", "of_which_eV": {"zero-point": -0.1, "spin–orbit": 0.0}}, {"dissociative ionisation": "e⁻ + MoOCl(NMe2) → MoCl(NMe2)⁺ + O + 2 e⁻", "eV": {"ωB97M-V": 13.34, "PBE0-D3(BJ)": 13.17, "r²SCAN-D4": 13.43, "B2GP-PLYP-D3(BJ)": 13.61, "CCSD(T)": 13.51}, "agreement": "They agree on its sign, and span 0.44 eV (3% of ωB97M-V's).", "of_which_eV": {"zero-point": -0.08, "spin–orbit": 0.0}, "dissociation_energy_of_MoOCl(NMe2)⁺_into_these_in_ωB97M-V_eV": 5.85}, {"dissociative ionisation": "e⁻ + MoOCl(NMe2) → MoCl(NMe2) + O⁺ + 2 e⁻", "eV": {"ωB97M-V": 20.23, "PBE0-D3(BJ)": 20.14, "r²SCAN-D4": 20.32, "B2GP-PLYP-D3(BJ)": 20.39, "CCSD(T)": 20.11}, "agreement": "They agree on its sign, and span 0.28 eV (1% of ωB97M-V's).", "of_which_eV": {"zero-point": -0.1, "spin–orbit": 0.0}, "dissociation_energy_of_MoOCl(NMe2)⁺_into_these_in_ωB97M-V_eV": 12.74}, {"dissociative attachment": "e⁻ + MoOCl(NMe2) → MoCl(NMe2)⁻ + O", "eV": {"ωB97M-V": 5.37, "PBE0-D3(BJ)": 5.24, "r²SCAN-D4": 5.62, "B2GP-PLYP-D3(BJ)": 5.75, "CCSD(T)": 5.54}, "agreement": "They agree on its sign, and span 0.51 eV (9% of ωB97M-V's).", "of_which_eV": {"zero-point": -0.18, "spin–orbit": 0.01}, "dissociation_energy_of_MoOCl(NMe2)⁻_into_these_in_ωB97M-V_eV": 6.82}, {"dissociative attachment": "e⁻ + MoOCl(NMe2) → MoCl(NMe2) + O⁻", "eV": {"ωB97M-V": 4.97, "PBE0-D3(BJ)": 4.94, "r²SCAN-D4": 5.15, "B2GP-PLYP-D3(BJ)": 5.37, "CCSD(T)": 5.21}, "agreement": "They agree on its sign, and span 0.43 eV (9% of ωB97M-V's).", "of_which_eV": {"zero-point": -0.1, "spin–orbit": 0.0}, "dissociation_energy_of_MoOCl(NMe2)⁻_into_these_in_ωB97M-V_eV": 6.42}, {"ion pair": "e⁻ + MoOCl(NMe2) → MoCl(NMe2)⁺ + O⁻ + e⁻", "eV": {"ωB97M-V": 11.87, "PBE0-D3(BJ)": 11.8, "r²SCAN-D4": 11.94, "B2GP-PLYP-D3(BJ)": 12.24, "CCSD(T)": 12.11}, "agreement": "They agree on its sign, and span 0.44 eV (4% of ωB97M-V's).", "of_which_eV": {"zero-point": -0.08, "spin–orbit": 0.0}}]}, {"parts": [{"species": "MoO(NMe2)", "name": "(dimethylamido)oxomolybdenum", "spins": {"MoO(NMe2)": "quartet", "MoO(NMe2)⁺": "triplet", "MoO(NMe2)⁻": "triplet"}, "in_ωB97M-V_eV": {"adiabatic ionisation energy": 7.11, "adiabatic electron affinity": 0.85}}, {"species": "Cl", "name": "chlorine atom", "spins": {"Cl": "doublet", "Cl⁺": "triplet", "Cl⁻": "singlet"}, "in_ωB97M-V_eV": {"adiabatic ionisation energy": 12.99, "adiabatic electron affinity": 3.59}}], "thresholds": [{"bond dissociation energy at 0 K": "MoOCl(NMe2) → MoO(NMe2) + Cl", "eV": {"ωB97M-V": 4.48, "PBE0-D3(BJ)": 4.42, "r²SCAN-D4": 4.47, "B2GP-PLYP-D3(BJ)": 4.5, "CCSD(T)": 4.42}, "agreement": "They agree on its sign, and span 0.08 eV (2% of ωB97M-V's).", "of_which_eV": {"zero-point": -0.05, "spin–orbit": -0.04}}, {"dissociative ionisation": "e⁻ + MoOCl(NMe2) → MoO(NMe2)⁺ + Cl + 2 e⁻", "eV": {"ωB97M-V": 11.59, "PBE0-D3(BJ)": 11.61, "r²SCAN-D4": 11.73, "B2GP-PLYP-D3(BJ)": 11.56, "CCSD(T)": 11.64}, "agreement": "They agree on its sign, and span 0.17 eV (1% of ωB97M-V's).", "of_which_eV": {"zero-point": -0.04, "spin–orbit": -0.04}, "dissociation_energy_of_MoOCl(NMe2)⁺_into_these_in_ωB97M-V_eV": 4.1}, {"dissociative ionisation": "e⁻ + MoOCl(NMe2) → MoO(NMe2) + Cl⁺ + 2 e⁻", "eV": {"ωB97M-V": 17.47, "PBE0-D3(BJ)": 17.39, "r²SCAN-D4": 17.49, "B2GP-PLYP-D3(BJ)": 17.38, "CCSD(T)": 17.32}, "agreement": "They agree on its sign, and span 0.17 eV (1% of ωB97M-V's).", "of_which_eV": {"zero-point": -0.05, "spin–orbit": -0.01}, "dissociation_energy_of_MoOCl(NMe2)⁺_into_these_in_ωB97M-V_eV": 9.98}, {"dissociative attachment": "e⁻ + MoOCl(NMe2) → MoO(NMe2)⁻ + Cl", "eV": {"ωB97M-V": 3.63, "PBE0-D3(BJ)": 3.8, "r²SCAN-D4": 3.88, "B2GP-PLYP-D3(BJ)": 3.77, "CCSD(T)": 3.57}, "agreement": "They agree on its sign, and span 0.31 eV (9% of ωB97M-V's).", "of_which_eV": {"zero-point": -0.08, "spin–orbit": -0.04}, "dissociation_energy_of_MoOCl(NMe2)⁻_into_these_in_ωB97M-V_eV": 5.08}, {"dissociative attachment": "e⁻ + MoOCl(NMe2) → MoO(NMe2) + Cl⁻", "eV": {"ωB97M-V": 0.89, "PBE0-D3(BJ)": 0.9, "r²SCAN-D4": 0.9, "B2GP-PLYP-D3(BJ)": 0.99, "CCSD(T)": 0.89}, "agreement": "They agree on its sign, and span 0.10 eV (11% of ωB97M-V's).", "of_which_eV": {"zero-point": -0.05, "spin–orbit": 0.0}, "dissociation_energy_of_MoOCl(NMe2)⁻_into_these_in_ωB97M-V_eV": 2.34}, {"ion pair": "e⁻ + MoOCl(NMe2) → MoO(NMe2)⁺ + Cl⁻ + e⁻", "eV": {"ωB97M-V": 8.01, "PBE0-D3(BJ)": 8.09, "r²SCAN-D4": 8.16, "B2GP-PLYP-D3(BJ)": 8.05, "CCSD(T)": 8.11}, "agreement": "They agree on its sign, and span 0.15 eV (2% of ωB97M-V's).", "of_which_eV": {"zero-point": -0.04, "spin–orbit": 0.0}}]}, {"parts": [{"species": "MoOCl", "name": "chlorooxomolybdenum", "spins": {"MoOCl": "quartet", "MoOCl⁺": "triplet", "MoOCl⁻": "triplet"}, "in_ωB97M-V_eV": {"adiabatic ionisation energy": 8.26, "adiabatic electron affinity": 1.53}}, {"species": "NMe2", "name": "dimethylaminyl radical", "spins": {"NMe2": "doublet", "NMe2⁺": "singlet", "NMe2⁻": "singlet"}, "in_ωB97M-V_eV": {"adiabatic ionisation energy, to NMe2⁺ (rearranged)": 5.76, "adiabatic electron affinity": 0.47}, "notes": ["NMe2⁺ has 1 stretched or broken C–H bond (1.97 Å) and 1 new N–H contact at a bonding distance (1.02 Å).", "In the search's def2-SVP, the lowest form with the neutral's bonds is a triplet 3.2 eV higher, which may not be a minimum."]}], "thresholds": [{"bond dissociation energy at 0 K": "MoOCl(NMe2) → MoOCl + NMe2", "eV": {"ωB97M-V": 3.31, "PBE0-D3(BJ)": 3.27, "r²SCAN-D4": 3.25, "B2GP-PLYP-D3(BJ)": 3.48, "CCSD(T)": 3.4}, "agreement": "They agree on its sign, and span 0.23 eV (7% of ωB97M-V's).", "of_which_eV": {"zero-point": -0.14, "spin–orbit": 0.0}}, {"dissociative ionisation": "e⁻ + MoOCl(NMe2) → MoOCl⁺ + NMe2 + 2 e⁻", "eV": {"ωB97M-V": 11.57, "PBE0-D3(BJ)": 11.6, "r²SCAN-D4": 11.62, "B2GP-PLYP-D3(BJ)": 11.7, "CCSD(T)": 11.75}, "agreement": "They agree on its sign, and span 0.18 eV (2% of ωB97M-V's).", "of_which_eV": {"zero-point": -0.13, "spin–orbit": 0.0}, "dissociation_energy_of_MoOCl(NMe2)⁺_into_these_in_ωB97M-V_eV": 4.08}, {"dissociative ionisation": "e⁻ + MoOCl(NMe2) → MoOCl + NMe2⁺ (rearranged) + 2 e⁻", "eV": {"ωB97M-V": 9.06, "PBE0-D3(BJ)": 9.16, "r²SCAN-D4": 9.24, "B2GP-PLYP-D3(BJ)": 9.21, "CCSD(T)": 9.13}, "agreement": "They agree on its sign, and span 0.18 eV (2% of ωB97M-V's).", "of_which_eV": {"zero-point": 0.01, "spin–orbit": 0.0}, "dissociation_energy_of_MoOCl(NMe2)⁺_into_these_in_ωB97M-V_eV": 1.57}, {"dissociative attachment": "e⁻ + MoOCl(NMe2) → MoOCl⁻ + NMe2", "eV": {"ωB97M-V": 1.78, "PBE0-D3(BJ)": 1.98, "r²SCAN-D4": 1.99, "B2GP-PLYP-D3(BJ)": 2.04, "CCSD(T)": 1.89}, "agreement": "They agree on its sign, and span 0.26 eV (15% of ωB97M-V's).", "of_which_eV": {"zero-point": -0.15, "spin–orbit": -0.01}, "dissociation_energy_of_MoOCl(NMe2)⁻_into_these_in_ωB97M-V_eV": 3.23}, {"dissociative attachment": "e⁻ + MoOCl(NMe2) → MoOCl + NMe2⁻", "eV": {"ωB97M-V": 2.84, "PBE0-D3(BJ)": 2.87, "r²SCAN-D4": 2.85, "B2GP-PLYP-D3(BJ)": 3.02, "CCSD(T)": 2.89}, "agreement": "They agree on its sign, and span 0.18 eV (6% of ωB97M-V's).", "of_which_eV": {"zero-point": -0.22, "spin–orbit": 0.0}, "dissociation_energy_of_MoOCl(NMe2)⁻_into_these_in_ωB97M-V_eV": 4.29}, {"ion pair": "e⁻ + MoOCl(NMe2) → MoOCl⁻ + NMe2⁺ (rearranged) + e⁻", "eV": {"ωB97M-V": 7.53, "PBE0-D3(BJ)": 7.87, "r²SCAN-D4": 7.98, "B2GP-PLYP-D3(BJ)": 7.77, "CCSD(T)": 7.63}, "agreement": "They agree on its sign, and span 0.45 eV (6% of ωB97M-V's).", "of_which_eV": {"zero-point": 0.0, "spin–orbit": -0.01}}]}], "notes": ["In ωB97M-V the lowest dissociative ionisation here is e⁻ + MoOCl(NMe2) → MoOCl + NMe2⁺ (rearranged) + 2 e⁻, at 9.06 eV. It's the lowest in the other methods too.", "Of the thresholds given, the lowest whose ion keeps its own bonds is e⁻ + MoOCl(NMe2) → MoOCl⁺ + NMe2 + 2 e⁻, at 11.57 eV.", "In ωB97M-V the lowest dissociative attachment here is e⁻ + MoOCl(NMe2) → MoO(NMe2) + Cl⁻, at 0.89 eV. It's the lowest in the other methods too."]}, "structures": [{"species": "MoOCl(NMe2)", "spin": "triplet", "⟨S²⟩_in_ωB97M-V": 2.01, "spins_relaxed": ["singlet", "triplet"], "electronic_energies_of_other_low_spins_over_this_one_eV": {"singlet": {"ωB97M-V": 0.04, "PBE0-D3(BJ)": 0.14, "r²SCAN-D4": 0.06, "B2GP-PLYP-D3(BJ)": 0.07, "note": "This is a mixture of spins (⟨S²⟩ is 0.37 in ωB97M-V), so the pure singlet's gap may differ much."}}, "starts_relaxed": {"by the learned potential": 50, "by DFT": 2}, "in_ωB97X-D3(BJ)": {"parts": [{"part": "Mo", "count": 1, "Hirshfeld_charge_e": 0.7, "Hirshfeld_spin": 1.79}, {"part": "O", "count": 1, "distances_Å": {"Mo–O": 1.659}, "Hirshfeld_charge_e": -0.36, "Hirshfeld_spin": -0.01}, {"part": "Cl", "count": 1, "distances_Å": {"Mo–Cl": 2.302}, "Hirshfeld_charge_e": -0.28, "Hirshfeld_spin": 0.1}, {"part": "NMe2", "count": 1, "distances_Å": {"Mo–N": 1.925}, "Hirshfeld_charge_e": -0.06, "Hirshfeld_spin": 0.12}], "angles_degrees": {"Cl–Mo–N": [114], "Cl–Mo–O": [120], "N–Mo–O": [123]}, "zero_point_energy_eV": 2.358, "atoms_Å": "Mo 0.000 0.000 0.000; O -0.801 1.170 -0.861; Cl -1.192 -1.628 1.107; C 2.648 -0.165 -1.481; N 1.851 -0.437 -0.301; C 2.589 -1.065 0.785; H 3.072 -1.095 -1.881; H 2.033 0.295 -2.256; H 3.477 0.514 -1.247; H 3.032 -2.012 0.451; H 1.922 -1.289 1.624; H 3.390 -0.412 1.151"}}, {"species": "MoOCl(NMe2)⁺", "spin": "doublet", "⟨S²⟩_in_ωB97M-V": 0.77, "spins_relaxed": ["doublet", "quartet"], "starts_relaxed": {"by the learned potential": 28, "by DFT": 3}, "in_ωB97X-D3(BJ)": {"parts": [{"part": "Mo", "count": 1, "Hirshfeld_charge_e": 0.96, "Hirshfeld_spin": 1.04}, {"part": "O", "count": 1, "distances_Å": {"Mo–O": 1.632}, "Hirshfeld_charge_e": -0.22, "Hirshfeld_spin": -0.01}, {"part": "Cl", "count": 1, "distances_Å": {"Mo–Cl": 2.212}, "Hirshfeld_charge_e": -0.06, "Hirshfeld_spin": 0.03}, {"part": "NMe2", "count": 1, "distances_Å": {"Mo–N": 1.856}, "Hirshfeld_charge_e": 0.32, "Hirshfeld_spin": -0.06}], "angles_degrees": {"Cl–Mo–N": [124], "Cl–Mo–O": [122], "N–Mo–O": [112]}, "zero_point_energy_eV": 2.382, "atoms_Å": "Mo 0.000 0.000 0.000; O -0.144 0.877 1.369; Cl -1.495 -1.534 -0.552; C 1.993 1.972 -0.972; N 1.197 0.759 -1.198; C 1.337 0.181 -2.541; H 1.703 2.726 -1.708; H 3.048 1.724 -1.108; H 1.831 2.354 0.035; H 2.385 -0.083 -2.701; H 1.030 0.920 -3.285; H 0.721 -0.715 -2.649"}}, {"species": "MoOCl(NMe2)⁻", "spin": "doublet", "⟨S²⟩_in_ωB97M-V": 0.76, "spins_relaxed": ["doublet", "quartet"], "electronic_energies_of_other_low_spins_over_this_one_eV": {"quartet": {"ωB97M-V": 0.25, "PBE0-D3(BJ)": 0.07, "r²SCAN-D4": 0.09, "B2GP-PLYP-D3(BJ)": 0.31}}, "starts_relaxed": {"by the learned potential": 48, "by DFT": 4}, "in_ωB97X-D3(BJ)": {"parts": [{"part": "Mo", "count": 1, "Hirshfeld_charge_e": 0.27, "Hirshfeld_spin": 0.91}, {"part": "O", "count": 1, "distances_Å": {"Mo–O": 1.681}, "Hirshfeld_charge_e": -0.47, "Hirshfeld_spin": -0.02}, {"part": "Cl", "count": 1, "distances_Å": {"Mo–Cl": 2.358}, "Hirshfeld_charge_e": -0.41, "Hirshfeld_spin": 0.05}, {"part": "NMe2", "count": 1, "distances_Å": {"Mo–N": 2.0}, "Hirshfeld_charge_e": -0.39, "Hirshfeld_spin": 0.06}], "angles_degrees": {"Cl–Mo–N": [119], "Cl–Mo–O": [123], "N–Mo–O": [118]}, "zero_point_energy_eV": 2.307, "atoms_Å": "Mo 0.000 0.000 0.000; O -0.465 1.596 -0.253; Cl -1.534 -1.708 0.541; C 2.649 -0.192 -1.428; N 1.933 -0.467 -0.207; C 2.821 -0.889 0.846; H 3.209 -1.078 -1.781; H 1.955 0.103 -2.218; H 3.384 0.624 -1.302; H 3.408 -1.779 0.548; H 2.255 -1.141 1.745; H 3.549 -0.103 1.120"}}], "notes_on_the_results": {"doubts": ["CCSD(T) is unsure, since its triples move it by 0.83 eV for e⁻ + MoOCl(NMe2) → MoCl(NMe2)⁻ + O (and over 0.6 eV for 2 more thresholds).", "The singlet of MoOCl(NMe2) lies too close to its triplet to be sure of its spin.", "In the reference determinant of B2GP-PLYP-D3(BJ), MoOCl(NMe2)⁺ is a mixture of spins (⟨S²⟩ is 1.09, against 0.75 for a pure doublet), which makes B2GP-PLYP-D3(BJ) less sure.", "The quartet of MoCl(NMe2)⁻ lies too close to its sextet to be sure of its spin.", "In the reference determinant of B2GP-PLYP-D3(BJ), MoO(NMe2)⁻ is a mixture of spins (⟨S²⟩ is 2.22, against 2.00 for a pure triplet), which makes B2GP-PLYP-D3(BJ) less sure.", "The methods disagree on the spin of MoOCl⁻: the quintet is lower in PBE0-D3(BJ) and r²SCAN-D4, by up to 0.12 eV. The relaxed MoOCl⁻ is taken as the triplet in every method.", "In the reference determinant of CCSD(T), MoOCl(NMe2)⁺ at the neutral's structure is a mixture of spins (⟨S²⟩ is 1.17, against 0.75 for a pure doublet), which makes CCSD(T) and B2GP-PLYP-D3(BJ) less sure."]}, "run_times": ["search over shapes, conformers and spins, with the learned potential OrbMol-v2, 3 runs (11 to 12 atoms): 23 to 47 s each on 4 vCPUs (AMD EPYC, Intel Xeon).", "ωB97X-D3(BJ) relaxations of a neutral species, with its vibrations, and its single points in four functionals and with spin–orbit coupling, and its ions at that structure, its Hartree–Fock orbitals and its dipole in small fields, in PySCF, 3 runs (11 to 12 atoms): 1,061 to 1,888 s each on 8 vCPUs (AMD EPYC).", "CCSD(T) in a quadruple-zeta basis, in PySCF, 18 runs (11 to 12 atoms): 1,019 to 6,067 s each on 16 vCPUs (AMD EPYC, Intel Xeon).", "search over the ions' shapes, conformers and spins, with the learned potential OrbMol-v2, 5 runs (3 to 12 atoms): 30 to 90 s each on 4 vCPUs (AMD EPYC).", "ωB97X-D3(BJ) relaxations of a cation, with its vibrations, and its single points in four functionals and with spin–orbit coupling, in PySCF, 3 runs (11 to 12 atoms): 798 to 1,365 s each on 8 vCPUs (AMD EPYC).", "ωB97X-D3(BJ) relaxations of an anion, with its vibrations, and its single points in four functionals and with spin–orbit coupling, in PySCF, 3 runs (11 to 12 atoms): 1,104 to 2,584 s each on 8 vCPUs (AMD EPYC).", "ωB97X-D3(BJ) relaxations of a neutral species, with its vibrations, and its single points in four functionals and with spin–orbit coupling, and its ions at that structure, its Hartree–Fock orbitals and its dipole in small fields, in PySCF, 4 runs (1 to 9 atoms): 20 to 654 s each on 4 vCPUs (AMD EPYC).", "CCSD(T) in a quadruple-zeta basis, in PySCF, 9 runs (1 to 9 atoms): 5 to 250 s each on 4 vCPUs (AMD EPYC, Intel Xeon).", "ωB97X-D3(BJ) relaxations of a cation, with its vibrations, and its single points in four functionals and with spin–orbit coupling, in PySCF, 4 runs (1 to 9 atoms): 7 to 439 s each on 4 vCPUs (AMD EPYC, Intel Xeon).", "ωB97X-D3(BJ) relaxations of an anion, with its vibrations, and its single points in four functionals and with spin–orbit coupling, in PySCF, 4 runs (1 to 9 atoms): 10 to 778 s each on 4 vCPUs (AMD EPYC).", "CCSD(T) in a quadruple-zeta basis, in PySCF, 6 runs (3 atoms): 132 to 445 s each on 8 vCPUs (AMD EPYC, Intel Xeon)."]}